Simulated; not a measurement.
{"material": "amorphous SiO₂/largely crystalline HfO₂ with an oxide layer of 75% Lu and 25% Ga", "family": "dipole layers between amorphous silica and largely crystalline hafnia", "design": {"dopant": "Ga", "codopant": "Lu", "share": 75}, "added_cations_1e14_per_cm2": {"Ga": 1.81, "Lu": 5.44}, "method": "Learned potentials made this structure. NEP89 quenched the two films, and PET-MAD relaxed them, and then, with every mass set to 25 u, melted the middle of the stack at 5000 K, held it at 3200 K for 4.5 ps, cooled it to 1400 K in 9 ps and then to 100 K, and relaxed it. r²SCAN at 500 eV (PAW, Γ point, dipole correction) then relaxed it for up to 12 steps, towards 0.12 eV/Å. Atoms tagged 0 stayed where the potentials put them, and those tagged 2 moved as one body. The undoped stacks' and crystalline oxides' values were calculated beforehand in the DFT code, with the same PAW files. A threshold shift is the vacuum step of a blank, which is the same stack with a layer of HfO₂, less this stack's.", "check_against_measurements": "This method missed its check: for six elements, differences between mean shifts were 0.32 V off, where 0.25 was allowed and predicting no change gives 0.44. That supports a large change's direction, and not its size. The other quantities are unchecked. No measured shift was compared for Ga. No measured shift was compared for Lu.", "limits": "There is no silicon channel, gate metal or fixed charge, and the layer was put at the interface by hand. The potentials have no explicit long-range electrostatics. PET-MAD's energies favour large dipoles more than r²SCAN's do, so it probably exaggerates differences between layers. The slab's free faces can set its gap. The melt's height is fixed by an assumed volume for each oxide, which the added thickness mostly repeats.", "note": "This is one small glass. Its step scatters from glass to glass by 0.6 to 1.2 V, depending on the layer, so only the mean of many is a prediction. A state's shares are as the DFT code divides it among the atoms, and another division would give other shares.", "zero_of_the_shifts": "The blank only adds HfO₂ to HfO₂, which should shift nothing, yet its vacuum step lies 0.26 ± 0.05 V from that of the stack with no layer, for an unknown cause. So the zero of these shifts is unsure by about that much, and those from the blank were mostly more negative than the measured ones. This layer's mean shift is negative from the blank and positive from the stack with no layer, so the calculation doesn't show which way it moves a threshold.", "threshold_shift_of_all_cells_V": {"mean": -0.138, "standard_error": 0.07, "cells": 128, "mean_from_the_stack_with_no_layer": 0.127}, "r2SCAN": {"vacuum_step_hafnia_less_silica_eV": -1.769, "slab_gap_eV": 4.342, "highest_filled_state_shares": {"Si": 0.03, "O": 0.89, "Hf": 0.0, "Ga": 0.0, "Lu": 0.08}, "lowest_empty_state_shares": {"Si": 0.0, "O": 0.4, "Hf": 0.59, "Ga": 0.0, "Lu": 0.0}, "threshold_shift_V": -0.206, "largest_force_left_eV_per_angstrom": 0.095, "dopants": {"Ga": {"effective_coordination_number": 4.13, "oxygen_bond_angstrom": 1.861, "share_of_its_oxygens_on_Si": 0.43, "share_of_its_oxygens_on_Hf": 0.57}, "Lu": {"effective_coordination_number": 5.14, "oxygen_bond_angstrom": 2.191, "share_of_its_oxygens_on_Si": 0.62, "share_of_its_oxygens_on_Hf": 0.5}}, "Si_O_Si_bridges": 39, "oxygens_on_one_Si": 18, "O_O_bonds": 0}, "structure_from_the_learned_potentials": {"cell_angstrom": [10.5, 10.5, 29.0], "elements": "Si Si O O O Si O Si Si O O Si O O Si O O O O O O Si O O Si Si Si Si O O O Si O O O O Si O Si O O O O O Si O O O Si O O Si O Si O O Si O O O Si O Si O O O O O Si O Si O O O O Hf O Hf O Hf O O Hf O Hf Hf O O Hf O O O Hf O Hf O Hf O O O Hf O Hf O Hf Hf O Hf O O O O O O O O O O O O Hf O O O O Hf Hf O O Hf O O O Hf Hf Hf O Hf O O Hf O O O O Ga O O O O Lu O Lu O Lu O O Ga O Lu Lu O Lu O", "tags": "01101100010001111011011010111101100111011111110010010011101000001100010021211111222212222112121221111122111221211121212122121212122221222111221111111111111111111111", "positions_angstrom": [[5.265, 9.789, 6.232], [7.482, 5.828, 9.262], [1.9, 8.964, 16.385], [4.364, 3.748, 6.637], [8.548, 5.329, 10.385], [1.442, 5.518, 12.16], [2.082, 4.79, 7.287], [4.171, 7.804, 8.245], [0.012, 1.104, 6.959], [4.559, 9.654, 11.533], [4.382, 6.175, 7.964], [0.307, 8.926, 5.967], [2.952, 1.602, 7.442], [7.888, 1.944, 12.578], [8.853, 9.267, 11.08], [2.312, 5.74, 10.826], [5.081, 4.112, 15.779], [5.263, 8.869, 7.609], [9.336, 2.806, 10.511], [0.207, 4.667, 11.598], [6.665, 4.502, 8.757], [0.942, 8.58, 12.527], [1.784, 2.924, 9.183], [0.81, 10.486, 6.07], [6.914, 8.209, 15.038], [8.231, 9.89, 6.204], [2.174, 9.976, 15.151], [1.342, 4.608, 14.926], [2.182, 4.79, 13.456], [1.944, 9.212, 11.463], [0.596, 0.721, 8.457], [6.565, 2.914, 12.553], [0.026, 3.765, 14.569], [3.448, 6.298, 5.596], [4.139, 8.991, 5.306], [7.412, 9.128, 11.726], [3.078, 10.394, 11.371], [6.152, 2.954, 10.981], [2.056, 1.378, 8.775], [5.838, 1.664, 16.219], [9.246, 8.333, 9.799], [6.76, 4.381, 13.143], [6.489, 6.853, 9.942], [5.425, 2.152, 13.464], [9.797, 4.33, 10.297], [3.137, 0.865, 12.629], [1.498, 8.148, 5.176], [10.365, 4.466, 8.764], [9.173, 1.629, 11.593], [6.758, 9.815, 5.545], [2.825, 8.132, 7.387], [5.636, 3.59, 9.6], [8.307, 6.558, 8.056], [2.994, 7.885, 5.779], [3.993, 7.52, 9.878], [2.862, 0.547, 9.893], [3.884, 5.948, 10.592], [8.932, 0.849, 6.596], [9.909, 8.915, 12.27], [9.318, 9.075, 5.278], [3.603, 5.219, 6.857], [0.397, 2.699, 6.848], [4.455, 2.186, 7.243], [5.073, 0.924, 6.406], [4.369, 4.548, 9.948], [1.016, 6.981, 12.693], [5.297, 2.321, 8.642], [10.45, 8.149, 7.386], [1.056, 3.74, 7.957], [2.247, 3.679, 15.948], [9.045, 8.014, 8.215], [8.076, 9.159, 7.637], [2.092, 5.772, 23.764], [1.979, 7.163, 19.89], [9.088, 5.772, 23.761], [7.555, 0.6, 16.227], [9.014, 9.975, 20.121], [3.712, 5.851, 19.709], [9.113, 7.038, 19.908], [7.316, 0.83, 19.671], [9.081, 2.963, 23.82], [2.086, 0.522, 23.77], [0.339, 1.814, 23.398], [0.343, 0.56, 21.815], [9.142, 3.376, 18.485], [9.094, 9.651, 22.301], [9.092, 0.523, 23.772], [0.338, 3.286, 22.012], [3.84, 7.062, 23.396], [5.596, 2.022, 19.429], [9.278, 9.725, 16.534], [5.589, 8.212, 23.824], [7.403, 5.831, 19.721], [5.585, 0.522, 23.757], [2.1, 8.669, 18.495], [7.347, 0.555, 21.814], [2.09, 4.4, 22.293], [9.098, 4.576, 20.143], [2.061, 4.621, 20.056], [0.304, 4.612, 18.138], [5.643, 3.249, 17.586], [5.598, 9.967, 20.104], [9.085, 4.397, 22.295], [7.326, 5.808, 21.814], [0.32, 6.048, 19.61], [3.895, 0.845, 19.584], [3.964, 7.425, 18.47], [5.583, 4.402, 22.297], [2.092, 2.964, 23.821], [7.136, 10.065, 18.008], [2.09, 8.214, 23.822], [6.876, 7.513, 18.846], [2.126, 9.934, 20.182], [0.259, 2.107, 17.898], [7.344, 8.532, 22.012], [3.677, 2.123, 17.56], [5.585, 5.77, 23.775], [0.546, 10.104, 18.296], [3.828, 0.553, 21.809], [2.155, 1.995, 19.679], [5.59, 9.644, 22.293], [5.582, 2.962, 23.821], [0.279, 7.504, 17.958], [3.841, 8.529, 22.004], [3.772, 9.969, 18.154], [3.835, 1.813, 23.39], [2.151, 3.447, 18.142], [3.837, 3.276, 21.996], [5.568, 5.073, 20.202], [7.339, 7.062, 23.398], [0.343, 8.532, 22.002], [0.344, 5.81, 21.809], [7.332, 3.282, 22.002], [0.416, 0.896, 19.788], [0.342, 7.066, 23.392], [2.091, 9.65, 22.295], [3.844, 5.806, 21.812], [5.459, 8.731, 18.13], [7.722, 1.999, 17.869], [1.298, 9.116, 14.044], [7.335, 1.816, 23.392], [9.095, 8.212, 23.824], [3.705, 10.449, 14.998], [9.176, 1.582, 15.575], [9.034, 0.322, 10.673], [10.497, 0.621, 16.752], [6.108, 7.461, 13.813], [3.911, 4.51, 18.238], [6.883, 9.865, 14.702], [1.006, 6.043, 15.493], [5.318, 5.458, 14.016], [4.548, 6.143, 12.066], [10.475, 7.773, 15.753], [10.416, 1.419, 12.607], [8.9, 8.629, 18.503], [7.354, 4.501, 18.135], [5.873, 8.159, 16.305], [10.386, 2.025, 14.268], [8.354, 7.572, 15.366], [5.122, 0.096, 13.375], [5.8, 7.901, 11.543], [9.133, 1.982, 19.957], [3.898, 2.285, 15.341], [1.277, 0.883, 15.371]]}, "structure_after_r2SCAN": {"cell_angstrom": [10.5, 10.5, 29.0], "elements": "Si Si O O O Si O Si Si O O Si O O Si O O O O O O Si O O Si Si Si Si O O O Si O O O O Si O Si O O O O O Si O O O Si O O Si O Si O O Si O O O Si O Si O O O O O Si O Si O O O O Hf O Hf O Hf O O Hf O Hf Hf O O Hf O O O Hf O Hf O Hf O O O Hf O Hf O Hf Hf O Hf O O O O O O O O O O O O Hf O O O O Hf Hf O O Hf O O O Hf Hf Hf O Hf O O Hf O O O O Ga O O O O Lu O Lu O Lu O O Ga O Lu Lu O Lu O", "tags": "01101100010001111011011010111101100111011111110010010011101000001100010021211111222212222112121221111122111221211121212122121212122221222111221111111111111111111111", "positions_angstrom": [[5.265, 9.789, 6.232], [7.462, 5.844, 9.248], [1.84, 9.28, 16.281], [4.364, 3.748, 6.637], [8.54, 5.408, 10.381], [1.41, 5.606, 12.075], [2.082, 4.79, 7.287], [4.171, 7.804, 8.245], [0.012, 1.104, 6.959], [4.552, 9.724, 11.498], [4.382, 6.175, 7.964], [0.307, 8.926, 5.967], [2.952, 1.602, 7.442], [7.801, 1.973, 12.553], [8.842, 9.342, 11.03], [2.307, 5.804, 10.762], [5.022, 4.367, 15.667], [5.263, 8.869, 7.609], [9.193, 2.89, 10.47], [0.212, 4.682, 11.55], [6.665, 4.502, 8.757], [0.923, 8.672, 12.442], [1.778, 2.92, 9.186], [0.81, 10.486, 6.07], [6.872, 8.475, 14.975], [8.231, 9.89, 6.204], [2.133, 10.232, 15.003], [1.314, 4.877, 14.838], [2.182, 4.96, 13.391], [1.945, 9.229, 11.359], [0.596, 0.721, 8.457], [6.536, 3.025, 12.536], [-0.018, 4.065, 14.456], [3.448, 6.298, 5.596], [4.139, 8.991, 5.306], [7.404, 9.178, 11.666], [3.064, 10.419, 11.314], [6.111, 3.016, 10.978], [2.056, 1.378, 8.775], [5.759, 1.942, 16.17], [9.262, 8.366, 9.793], [6.82, 4.48, 13.122], [6.452, 6.878, 9.886], [5.339, 2.338, 13.433], [9.76, 4.375, 10.273], [3.064, 0.912, 12.551], [1.498, 8.148, 5.176], [10.365, 4.466, 8.764], [9.084, 1.7, 11.534], [6.758, 9.815, 5.545], [2.825, 8.132, 7.387], [5.612, 3.609, 9.578], [8.307, 6.558, 8.056], [2.994, 7.885, 5.779], [3.988, 7.561, 9.869], [2.911, 0.549, 9.836], [3.884, 5.977, 10.551], [8.932, 0.849, 6.596], [9.901, 9.08, 12.242], [9.318, 9.075, 5.278], [3.603, 5.219, 6.857], [0.397, 2.699, 6.848], [4.455, 2.186, 7.243], [5.073, 0.924, 6.406], [4.34, 4.561, 9.922], [0.937, 7.071, 12.571], [5.297, 2.321, 8.642], [10.45, 8.149, 7.386], [1.056, 3.74, 7.957], [2.19, 3.952, 15.877], [9.045, 8.014, 8.215], [8.076, 9.159, 7.637], [2.032, 6.293, 23.608], [1.92, 7.601, 19.747], [9.028, 6.293, 23.605], [7.516, 0.947, 16.076], [8.967, 10.445, 19.973], [3.665, 6.281, 19.546], [9.058, 7.475, 19.773], [7.264, 1.281, 19.513], [9.021, 3.484, 23.664], [2.026, 1.043, 23.614], [0.279, 2.335, 23.242], [0.282, 1.081, 21.659], [9.086, 3.806, 18.314], [9.034, 10.172, 22.145], [9.032, 1.044, 23.616], [0.278, 3.808, 21.856], [3.78, 7.583, 23.24], [5.557, 2.47, 19.31], [9.234, 10.074, 16.372], [5.529, 8.733, 23.668], [7.346, 6.267, 19.564], [5.525, 1.043, 23.601], [2.054, 9.092, 18.37], [7.287, 1.076, 21.658], [2.03, 4.921, 22.137], [9.044, 5.027, 19.975], [2.004, 5.082, 19.912], [0.263, 5.003, 17.998], [5.628, 3.611, 17.47], [5.539, 10.437, 19.95], [9.025, 4.918, 22.139], [7.266, 6.329, 21.658], [0.261, 6.48, 19.449], [3.819, 1.3, 19.412], [3.917, 7.852, 18.34], [5.522, 4.923, 22.141], [2.032, 3.485, 23.665], [7.104, 10.476, 17.87], [2.03, 8.735, 23.666], [6.816, 7.969, 18.76], [2.069, 10.401, 20.03], [0.187, 2.482, 17.736], [7.284, 9.054, 21.856], [3.623, 2.482, 17.516], [5.525, 6.291, 23.619], [0.475, 10.49, 18.151], [3.768, 1.074, 21.653], [2.064, 2.444, 19.565], [5.53, 10.164, 22.137], [5.522, 3.483, 23.665], [0.21, 7.873, 17.821], [3.781, 9.05, 21.848], [3.709, 10.379, 18.019], [3.774, 2.334, 23.234], [2.099, 3.858, 18.034], [3.777, 3.797, 21.84], [5.516, 5.518, 20.059], [7.279, 7.582, 23.242], [0.282, 9.054, 21.846], [0.284, 6.33, 21.653], [7.272, 3.803, 21.846], [0.337, 1.324, 19.616], [0.282, 7.587, 23.236], [2.031, 10.171, 22.139], [3.784, 6.326, 21.656], [5.404, 9.161, 18.013], [7.67, 2.416, 17.7], [1.328, 9.258, 13.932], [7.275, 2.337, 23.236], [9.035, 8.733, 23.668], [3.679, 10.69, 14.939], [9.132, 1.934, 15.426], [8.978, 0.397, 10.606], [10.448, 0.983, 16.587], [6.074, 7.678, 13.772], [3.868, 4.902, 18.109], [6.859, 10.123, 14.615], [1.008, 6.33, 15.383], [5.367, 5.629, 13.947], [4.566, 6.186, 12.015], [10.437, 8.06, 15.65], [10.363, 1.58, 12.514], [8.848, 9.058, 18.376], [7.29, 4.919, 17.981], [5.825, 8.485, 16.23], [10.342, 2.334, 14.105], [8.299, 7.837, 15.337], [5.089, 0.259, 13.295], [5.783, 7.98, 11.477], [9.069, 2.449, 19.804], [3.838, 2.502, 15.292], [1.24, 1.144, 15.191]]}, "run_times": ["melt and quench of 2 cells with the learned potential PET-MAD, 64 runs (164 atoms): 2,304 to 6,166 s each on 4 vCPUs (AMD EPYC, Intel Xeon).", "r²SCAN relaxation, 128 runs (164 atoms): 111 to 1,505 s each on 16 vCPUs (AMD EPYC, Intel Xeon).", "HSE06 single point, 4 runs (164 atoms): 470 to 1,416 s each on 16 vCPUs (AMD EPYC, Intel Xeon)."]}